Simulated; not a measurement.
{"formula": "Cu2ZnSnS4", "space_group": "I-42m", "property": "Raman spectrum", "method": {"name": "harmonic modes at Γ, from force constants, Born charges and Raman tensors by perturbation theory in r²SCAN, with Placzek's formula for a powder's areas at 532 nm and 300 K, off resonance", "program": "The DFT code, with our own scripts for the modes, their symmetries and their areas", "known_error": "In our tests on 40 insulators, half of 110 measured Raman lines were met within 1.4%, and nine in ten within 7%."}, "notes": ["Strongest means of largest area. Widths aren't calculated, and a narrow line may stand taller.", "Only a few kinds of bond are examined in naming a mode's motion, so it may also stretch others.", "The values leave out spin–orbit coupling.", "The remaining notes are on the crystal's structure and ground state.", "r²SCAN puts Cu's and Ag's filled d levels too high, so such a compound's gap is typically 0.6 to 1.1 eV too narrow, and can close."], "caution": "Some of these results are doubtful; see the notes after them.", "structure": {"cell": {"a": 5.404, "c": 10.855}, "sites": [["Cu", "4d", 0, 0.5, 0.25], ["Zn", "2a", 0, 0, 0], ["Sn", "2b", 0, 0, 0.5], ["S", "8i", 0.2424, 0.2424, 0.1328]], "relaxed_in": "r²SCAN", "starting_structure": "a calculated one from the Materials Project"}, "values": {"lines_allowed_by_symmetry": 14, "strongest_line_cm-1": null, "strongest_line_percent_of_area": null, "strongest_line_efficiency_1e-9_per_cm_per_sr": null, "total_efficiency_1e-9_per_cm_per_sr": null, "lines": [{"frequency_cm-1": 75, "symmetry": "E", "area_percent_of_strongest": null, "kinetic_energy_and_motion": "Cu 48%, Sn 20%, Zn 17%"}, {"frequency_cm-1": 83, "symmetry": "B1", "area_percent_of_strongest": null, "kinetic_energy_and_motion": "Cu 91%"}, {"frequency_cm-1": 96, "symmetry": "B2", "area_percent_of_strongest": null, "kinetic_energy_and_motion": "Zn 45%, Sn 41%"}, {"frequency_cm-1": 102, "symmetry": "E", "area_percent_of_strongest": null, "kinetic_energy_and_motion": "Cu 60%"}, {"frequency_cm-1": 152, "symmetry": "B2", "area_percent_of_strongest": null, "kinetic_energy_and_motion": "Cu 70%; stretches Cu–S"}, {"frequency_cm-1": 158, "symmetry": "E", "area_percent_of_strongest": null, "kinetic_energy_and_motion": "Zn 38%, Cu 37%, Sn 20%"}, {"frequency_cm-1": 234, "symmetry": "E", "area_percent_of_strongest": null, "kinetic_energy_and_motion": "S 73%, Cu 21%; stretches Cu–S"}, {"frequency_cm-1": 286, "symmetry": "E", "area_percent_of_strongest": null, "kinetic_energy_and_motion": "S 85%; stretches Zn–S"}, {"frequency_cm-1": 290, "symmetry": "B2", "area_percent_of_strongest": null, "kinetic_energy_and_motion": "S 64%, Zn 25%; stretches Zn–S"}, {"frequency_cm-1": 299, "symmetry": "B1", "area_percent_of_strongest": null, "kinetic_energy_and_motion": "S 91%; stretches Cu–S"}, {"frequency_cm-1": 301, "symmetry": "A1", "area_percent_of_strongest": null, "kinetic_energy_and_motion": "S 100%; stretches Zn–S"}, {"frequency_cm-1": 317, "symmetry": "A1", "area_percent_of_strongest": null, "kinetic_energy_and_motion": "S 100%"}, {"frequency_cm-1": 329, "symmetry": "E", "area_percent_of_strongest": null, "kinetic_energy_and_motion": "S 83%, Sn 17%"}, {"frequency_cm-1": 349, "symmetry": "B2", "area_percent_of_strongest": null, "kinetic_energy_and_motion": "S 86%"}], "optical_modes_by_where_symmetry_allows_them": {"Raman": "2A1 + 2B1", "Raman and infrared": "4B2 + 6E", "neither Raman nor infrared": "A2"}, "mean_electronic_permittivity": 9.4}, "measured": ["Measured on ZnCu2SnS4 (I-4): electronic permittivity 7 (room-temperature ellipsometry).", "Measured on Cu2ZnSnS4 (I-4): electronic permittivity 6.95 (Sellmeier extrapolation to infinite wavelength, spectroscopic ellipsometry)."], "ground_state": {"method": "r²SCAN", "program": "dft", "energy_above_hull_meV_per_atom": 5, "magnetic_order": "none"}, "notes_on_the_results": {"notes": ["In r²SCAN the least direct gap is only 0.33 eV, under our limit of 0.7 eV, below which a response of third order depends strongly on the gap, and may not be converged. So the lines' areas are unsettled, and nothing that rests on them counts as a value.", "By the unsettled areas, the line of largest area, at 317 cm⁻¹ and of symmetry A1, has an efficiency of 116562 × 10⁻⁹ per cm and steradian, and 75% of the area of all the transverse lines. Together, they have 154951 × 10⁻⁹ per cm and steradian.", "In the vibration at 317 cm⁻¹, with the largest move of an atom taken as 0.1 Å, the first-order changes of length include +0.04 Å for Cu–S (2.30 Å long) and −0.09 Å for Sn–S (2.44 Å long).", "With a least direct gap of only 0.33 eV in r²SCAN, the Raman strengths are rough, and in our test a gap of 1.2 eV gave ZnO the wrong strongest line. They grow fast as a gap narrows, so any error in the gap shows in them, and a laser of 2.33 eV that is near the real gap, or above it, gives other strengths, by resonance.", "Polar modes are given at their transverse frequencies, with only the Raman area that is scattered within about 15 cm⁻¹ of those. Their longitudinal and oblique waves scatter at other frequencies, up to 356 cm⁻¹, and are left out of the lines, the total and the shares.", "A separate calculation of its harmonic spectrum, by frozen waves, found no imaginary mode at its own wavevectors."]}, "run_times": {"this_property": ["r²SCAN DFPT Γ-point phonons, permittivity and Born charges with their ground state (8 atoms, 245 k-points, further k-points of its own for the field's response): 66 s on 16 vCPUs (AMD EPYC).", "r²SCAN DFPT Raman tensors and χ⁽²⁾ with their ground state (8 atoms, 5×5×5 k-mesh, 8×8×8 k-mesh for the density and further k-points of its own for the field's response): 11 min on 16 vCPUs (AMD EPYC).", "Together these used 3.2 vCPU-hours."]}}